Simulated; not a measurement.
{"title": "Cl₂ breaking the last Si–O back bond of (*O)SiF₃, on α-cristobalite SiO₂(101) with 4.9 single silanols per nm² (after 2 HF)", "sort": "cleavage of the last back bond", "process": "chemical etching, by neutral molecules or atoms in a vacuum, with no ions, light or solvent", "equation": "(*O)SiF₃ + Cl₂(g) → *OCl + SiClF₃(g)", "notation": "A star marks an atom that is bound to the rest of the solid, a dot a dangling bond, and (g) one molecule or atom in the gas.", "surface": "α-cristobalite SiO₂(101) with 4.9 single silanols per nm². On the reacting Si atom, F took the place of OH. The surface had already been through (*O)₃SiF + HF(g) → (*O)₂SiF₂ + *OH. Then came (*O)₂SiF₂ + HF(g) → (*O)SiF₃ + *OH. Each earlier step gave the lowest such product that a search found, whatever its barrier.", "molecules": ["Cl₂, chlorine"], "series": [{"series": "A molecule breaks one of a surface atom's bonds (the proton's relay: none; the surface: α-cristobalite SiO₂(101) with 4.9 single silanols per nm²; the site: 1; the bond: to *O (a back bond); the atom's end groups: F₃; the atom's bonds to the solid: 1; the earlier steps: 2 × HF)", "what_changes": "the etchant", "here": "Cl₂"}, {"series": "A molecule breaks one of a surface atom's bonds (the etchant: Cl₂; the proton's relay: none; the atom's end groups: F₃; the atom's bonds to the solid: 1; the earlier steps: 2 × HF; the kind of bond: one to the solid)", "what_changes": "the surface and its site", "here": "α-cristobalite SiO₂(101) with 4.9 single silanols per nm²; site 1; (*O)SiF₃; bond to *O (a back bond)"}, {"series": "A molecule breaks one of a surface atom's bonds (the etchant: Cl₂; the proton's relay: none; the surface: α-cristobalite SiO₂(101) with 4.9 single silanols per nm²; the site: 1; the atom's end groups at first: F; the kind of bond: one to the solid; the earlier steps' gas: HF)", "what_changes": "the number of earlier steps on that atom", "here": "2, (*O)SiF₃, bond to *O (a back bond)"}], "method": {"slab": "The slab was cut from the bulk crystal, with two sheets of tetrahedra. Its lowest layers are held at the bulk's places, and their cut bonds are capped with H. Its top was annealed with the learned potential PET-MAD-S 1.6, and r²SCAN+rVV10 then chose among several forms. For this record DFT relaxed all but the 40 held atoms of the slab's 115 (Si₃₂H₁₇O₆₃F₃), in a periodic cell of 12.86 by 12.86 Å at 99° (1.63 nm²) that is 25 Å high. The cell's sides and the held atoms' places were set beforehand, with our DFT code, another plane-wave PAW code.", "dft": "Plane-wave PAW DFT in VASP 6.6.1, with a cutoff of 500 eV, the Γ point alone, Gaussian smearing of 0.01 eV and a dipole correction. Each gas is one molecule in a box, at the same cutoff. The PAW datasets are VASP's Cl_h, F_GW_new, H_GW, O_GW_new and Si, whose projectors are applied in real space on slabs. Structures were converged on r²SCAN+rVV10's own forces, to 0.03 eV/Å unless a doubt says otherwise, by our optimiser, in which a learned potential only chooses the next point. Each energy is then a single point from a fresh start, with its total moment held at a whole number. Where a closed shell on a slab had orbitals that polarise easily, or a narrow gap, a start with opposed moments was tried too, and a triplet if that won, if the gap was narrow or, in r²SCAN+rVV10, if one atom had filled and empty levels close together. A molecule with a small gap was tried at other total moments. Other methods began from r²SCAN+rVV10's moments, and on a slab kept an open shell's total. The lowest state is given, and that search can miss a lower one. The values in HSE06-D3(BJ), rev-vdW-DF2 and RPBE are such single points on r²SCAN+rVV10's structures, and not those methods' own minima or saddles. RPBE has no dispersion term, so can put a state that dispersion binds, as it does a large adsorbed molecule, far too high. Short launches in RPBE start each run, seed its spins, and print the charges of r²SCAN+rVV10's orbitals, which they then hold still. Their energies and forces, of which VASP can warn, aren't used. HSE06's exact exchange is on VASP's coarser grid (PRECFOCK = Fast), which by an estimate puts about 1% of such cases off by 0.02 to 0.05 eV, or over 10% of a small value.", "search": "Paths were searched with the potential PET-MAD (PET-MAD-S 1.6, learned from r²SCAN without spin), with D3(BJ) added. From 1 choice of reacting atoms it relaxed 168 poses with the bonds half made, tried to climb from 21 of them to saddles, and drove the bonds from 16 other starts, and found 28 paths, repeats included. 6 of the lowest paths were then tried in DFT. The record gives one that runs downhill from the gas if there is one, and otherwise the lowest, preferring those without side reactions. Each saddle has a negative curvature in DFT, and was followed down on both sides. A lower path, or another reaction altogether, may exist. Any barrier between the gas and the path's start wasn't searched for in DFT. Beside those counts, a second search from 35 new starts, with another learned potential, offered DFT two further paths. The path that is given came from it. Paths that begin after some other reaction were refused. The lowest product was also sought by a second search, from new starts.", "clusters": "A value “on a cluster” is the slab's in HSE06-D3(BJ), plus the named method's less HSE06-D3(BJ)'s on H3Cl2F3OSi2, which is cut from each structure around the reacting atoms, with H on its 3 cut bonds. A gas is its own cluster. Those runs are PySCF's, all-electron and scalar-relativistic (X2C), with density fitting and no counterpoise correction. The functionals are in x2c-TZVPPall with added diffuse functions, and the VV10 and rVV10 terms are evaluated on densities that were converged without them. CCSD(T) is on restricted Hartree–Fock orbitals in x2c-TZVPPall, with a frozen core, and without the empty natural orbitals that MP2 and HSE06 hardly fill. MP2 adds those orbitals and the step to x2c-QZVPPall with diffuse functions, without extrapolating. Whatever the cluster leaves out, such as most of a molecule's binding by dispersion, stays the hybrid's. As a test of the cut, the change from r²SCAN+rVV10 to HSE06-D3(BJ) in the barrier differs by 0.07 eV between cluster and slab, or 2% of that value. In six steps of deposition, ωB97M-V's values on a cluster lay a mean 0.07 eV (6%) from its values on the whole slab in our DFT code, mostly binding more, and 0.19 eV (25%) for one adsorption.", "zero_point_terms": "They are harmonic, from the vibrations of 8 atoms at and around the reacting bonds, with all the others held. DFT's are from central differences of 0.03 Å, which soften the turning of an X–H, so that a free H₂'s or HF's reads up to about 200i cm⁻¹. "}, "known_errors": ["Where 17 saddles from the same search were set against experiments, mostly for small molecules on silicon and metals, r²SCAN+rVV10's energy from the gas was off by 0.38 eV on average (70% of their mean size), and too low in 16. Against seven measured activation energies of eliminations from silanes, halodisilanes and germanes in the gas, r²SCAN+rVV10 with zero-point terms was off by 0.18 eV on average (8%), and missed our mark on the changes between like reactions (0.28 eV off, or about 100% of their mean size). On those molecules ωB97M-V (7%) and CCSD(T) (5%) met our marks. The highest step of one atom's removal didn't predict the measured activation energies of eight whole etches of Si and SiO₂, and missed our mark. Three of those, all by halogens or their atoms, had a stage for which no path to a stable product was found, and the other five were off by 0.8 eV on average (about 80%). These checks, and any counts of repeated searches, are from calculations in our DFT code, another code. The quickest 26 of 28 steps that were searched afresh in both codes had the same sort of outcome, though in one a search found only a part of the path. Their r²SCAN+rVV10 barriers and other energies differed by a mean 0.018 eV (under 2%), and by at most 0.05 eV but for two reaction energies (0.13 and 0.28 eV), whose searches probably found different products. The other 2 weren't compared.", "In a random 44 steps with a whole barrier, a harder search from another seed moved that by a mean 0.04 eV (3%), and lowered no highest saddle by over 0.05 eV, but in two it found only a barrier 0.3 or 0.5 eV (5 or 48%) higher. Of eight with a partial or stray path, it lowered one by 1.05 eV (75% of those barriers' mean). Of 11 with no barrier, it gave a saddle in one. ", "Energies are electronic ones, extrapolated to no smearing, with no zero-point, thermal or entropy terms and no spin–orbit coupling. They hold for this slab and coverage, and the slab's size wasn't varied for this case.", "A surface that earlier steps prepared may not be in its lowest form. "], "doubts": ["In this step both of the molecule's halves form new bonds. A step in which one atom is taken and the rest escapes as a radical wasn't searched, and may be easier.", "Some of these results are doubtful; see the notes after them."], "reacting_bonds": {"mechanism_searched": "The reacting Si atom gains Cl, and the O atom from which it parts gains Cl.", "site_and_mechanism": "directly", "bonds_to_form": ["Si81–Cl116", "O85–Cl117"], "bonds_to_break": ["Cl116–Cl117", "Si81–O85"]}, "outcome": "One saddle was found on the path.", "values": [{"quantity": "barrier", "definition": "The energy of the saddle less that of the adsorbed complex. The path itself starts 0.24 eV above the latter, and no barrier between those two was calculated.", "eV": {"r²SCAN+rVV10": 2.93, "CCSD(T) on a cluster": 3.52, "HSE06-D3(BJ)": 3.2, "rev-vdW-DF2": 2.67, "RPBE": 2.67, "ωB97M-V on a cluster": 3.58}, "agreement": "The slab's 3 methods with dispersion span 0.53 eV, or 18% of r²SCAN+rVV10's value.", "zero_point_term_to_add_eV": {"r²SCAN+rVV10": -0.01}}, {"quantity": "saddle's energy from the gas", "definition": "The energy of the saddle less that of the reactants apart. It's negative where the saddle lies below the gas's level.", "eV": {"r²SCAN+rVV10": 2.51, "CCSD(T) on a cluster": 3.15, "HSE06-D3(BJ)": 2.83, "rev-vdW-DF2": 2.28, "RPBE": 2.75, "ωB97M-V on a cluster": 3.21}, "agreement": "The slab's 3 methods with dispersion agree on the sign, and span 0.55 eV, or 22% of r²SCAN+rVV10's value. RPBE, without dispersion, has the same sign as r²SCAN+rVV10.", "zero_point_term_to_add_eV": {"r²SCAN+rVV10": 0.01}}, {"quantity": "reverse barrier", "definition": "The energy of the saddle less that of the path's end.", "eV": {"r²SCAN+rVV10": 1.47, "CCSD(T) on a cluster": 1.94, "HSE06-D3(BJ)": 1.7, "rev-vdW-DF2": 1.26, "RPBE": 1.48, "ωB97M-V on a cluster": 2.07}, "agreement": "The slab's 3 methods with dispersion span 0.44 eV, or 30% of r²SCAN+rVV10's value.", "zero_point_term_to_add_eV": {"r²SCAN+rVV10": 0.0}}, {"quantity": "largest rise", "definition": "Each method's own largest rise from one state to a later one, between the reactants and the products, among the states that it calculated. In r²SCAN+rVV10 it's from the adsorbed complex to the saddle.", "eV": {"r²SCAN+rVV10": 2.93, "CCSD(T) on a cluster": 3.52, "HSE06-D3(BJ)": 3.2, "rev-vdW-DF2": 2.67, "RPBE": 2.75, "ωB97M-V on a cluster": 3.58}, "agreement": "The slab's 3 methods with dispersion span 0.53 eV, or 18% of r²SCAN+rVV10's value.", "zero_point_term_to_add_eV": {"r²SCAN+rVV10": -0.01}}, {"quantity": "adsorption energy", "definition": "The energy of the adsorbed complex less that of the reactants apart. It's negative where the gas binds, before it reacts. Only places near the reacting sites were searched.", "eV": {"r²SCAN+rVV10": -0.42, "CCSD(T) on a cluster": -0.37, "HSE06-D3(BJ)": -0.37, "rev-vdW-DF2": -0.39, "RPBE": 0.08, "ωB97M-V on a cluster": -0.37}, "agreement": "The slab's 3 methods with dispersion agree on the sign, and span 0.05 eV, or 12% of r²SCAN+rVV10's value. RPBE, without dispersion, has the opposite sign to r²SCAN+rVV10.", "zero_point_term_to_add_eV": {"r²SCAN+rVV10": 0.02}}, {"quantity": "reaction energy", "definition": "The energy of the products apart less that of the reactants apart. It's negative where the step releases energy. The surface after was relaxed from this path's end, and may not be in its lowest form.", "eV": {"r²SCAN+rVV10": 1.37, "CCSD(T) on a cluster": 1.49, "HSE06-D3(BJ)": 1.42, "rev-vdW-DF2": 1.27, "RPBE": 1.07, "ωB97M-V on a cluster": 1.43}, "agreement": "The slab's 3 methods with dispersion agree on the sign, and span 0.15 eV, or 11% of r²SCAN+rVV10's value. RPBE, without dispersion, has the same sign as r²SCAN+rVV10.", "zero_point_term_to_add_eV": {"r²SCAN+rVV10": -0.01}}, {"quantity": "reaction energy before anything leaves", "definition": "The energy of the path's end less that of the reactants apart.", "eV": {"r²SCAN+rVV10": 1.04, "CCSD(T) on a cluster": 1.22, "HSE06-D3(BJ)": 1.14, "rev-vdW-DF2": 1.02, "RPBE": 1.27, "ωB97M-V on a cluster": 1.15}, "agreement": "The slab's 3 methods with dispersion agree on the sign, and span 0.12 eV, or 12% of r²SCAN+rVV10's value. RPBE, without dispersion, has the same sign as r²SCAN+rVV10.", "zero_point_term_to_add_eV": {"r²SCAN+rVV10": 0.01}}, {"quantity": "desorption energy of what leaves", "definition": "The energy of the products apart less that of the path's end. It includes the surface's relaxation afterwards, and no barrier to it was searched for.", "eV": {"r²SCAN+rVV10": 0.33, "CCSD(T) on a cluster": 0.27, "HSE06-D3(BJ)": 0.28, "rev-vdW-DF2": 0.24, "RPBE": -0.19, "ωB97M-V on a cluster": 0.29}, "agreement": "The slab's 3 methods with dispersion agree on the sign, and span 0.09 eV, or 27% of r²SCAN+rVV10's value. RPBE, without dispersion, has the opposite sign to r²SCAN+rVV10.", "zero_point_term_to_add_eV": {"r²SCAN+rVV10": -0.02}}], "rate_constants": {"about": "log₁₀ of rates in s⁻¹ over one saddle at one site, by harmonic transition-state theory. Each takes its method's energies, and r²SCAN+rVV10's quantum vibrations of the atoms that the zero-point terms cover, with those under 50 cm⁻¹ raised to that. The spread is that of the methods with dispersion. It isn't the whole error, since tunnelling, other paths, anharmonic motion and the other atoms' entropy are left out. None is given where a barrier is too low for the theory, or from a molecule that the method binds by under 3kT. They haven't been checked against measurements, and aren't rates of growth or etching.", "tables": [{"of": "From the gas over the saddle. It's for a free site and an ideal gas at 1 Torr, and holds while adsorbed molecules mostly desorb again. None is given where they would mostly fill the site.", "rates": [{"celsius": 25, "log10_per_second": {"r²SCAN+rVV10": -41.4, "CCSD(T) on a cluster": -52.2, "HSE06-D3(BJ)": -46.8, "rev-vdW-DF2": -37.5, "RPBE": -45.4, "ωB97M-V on a cluster": -53.2}, "spread_in_decades": 15.7}, {"celsius": 250, "log10_per_second": {"r²SCAN+rVV10": -22.9, "CCSD(T) on a cluster": -29.1, "HSE06-D3(BJ)": -26.0, "rev-vdW-DF2": -20.7, "RPBE": -25.2, "ωB97M-V on a cluster": -29.6}, "spread_in_decades": 8.9}, {"celsius": 600, "log10_per_second": {"r²SCAN+rVV10": -12.9, "CCSD(T) on a cluster": -16.6, "HSE06-D3(BJ)": -14.8, "rev-vdW-DF2": -11.6, "RPBE": -14.3, "ωB97M-V on a cluster": -17.0}, "spread_in_decades": 5.4}]}, {"of": "From the adsorbed complex over the saddle. The molecule can desorb instead, so this doesn't rank gases by how readily they react.", "rates": [{"celsius": 25, "log10_per_second": {"r²SCAN+rVV10": -37.7, "CCSD(T) on a cluster": -47.7, "HSE06-D3(BJ)": -42.3, "rev-vdW-DF2": -33.4, "RPBE": null, "ωB97M-V on a cluster": -48.7}, "spread_in_decades": 15.3}, {"celsius": 250, "log10_per_second": {"r²SCAN+rVV10": -16.5, "CCSD(T) on a cluster": -22.3, "HSE06-D3(BJ)": -19.2, "rev-vdW-DF2": -14.1, "RPBE": null, "ωB97M-V on a cluster": -22.8}, "spread_in_decades": 8.7}, {"celsius": 600, "log10_per_second": {"r²SCAN+rVV10": -5.3, "CCSD(T) on a cluster": -8.7, "HSE06-D3(BJ)": -6.9, "rev-vdW-DF2": -3.8, "RPBE": null, "ωB97M-V on a cluster": -9.0}, "spread_in_decades": 5.2}]}, {"of": "Backwards from the path's end over the saddle. The molecule can desorb instead, so this doesn't rank gases by how readily they react.", "rates": [{"celsius": 25, "log10_per_second": {"r²SCAN+rVV10": -13.5, "CCSD(T) on a cluster": -21.4, "HSE06-D3(BJ)": -17.3, "rev-vdW-DF2": -9.9, "RPBE": null, "ωB97M-V on a cluster": -23.6}, "spread_in_decades": 13.7}, {"celsius": 250, "log10_per_second": {"r²SCAN+rVV10": -2.8, "CCSD(T) on a cluster": -7.3, "HSE06-D3(BJ)": -5.0, "rev-vdW-DF2": -0.8, "RPBE": null, "ωB97M-V on a cluster": -8.6}, "spread_in_decades": 7.8}, {"celsius": 600, "log10_per_second": {"r²SCAN+rVV10": 2.8, "CCSD(T) on a cluster": 0.2, "HSE06-D3(BJ)": 1.5, "rev-vdW-DF2": 4.1, "RPBE": null, "ωB97M-V on a cluster": -0.6}, "spread_in_decades": 4.7}]}]}, "notes": ["A separate search over sites and conformers found no product of this equation alone that lies more than 0.05 eV below this path's.", "The first search's path had its top at +2.51 eV from the reactants apart in r²SCAN+rVV10, and a saddle at which none of the step's bonds was clearly changing. So the search was repeated from another seed. That gave a path whose saddles and end reach +2.10 eV, and whose reaction energy, with any further reactions, is +1.43 eV. It was less sound or not clearly better, so this record gives the first. The first's reaction energy is +1.37 eV."], "states": {"about": "All of these are r²SCAN+rVV10's, unless a key names another method. An atom's number is its place in the cell, and a bonded neighbour is any atom within about 1.3 times the sum of the covalent radii, which at a saddle can be a mere contact. Energies count from the surface before the step, with any arriving gas far away. An imaginary wavenumber is from DFT's curvature along a direction that the optimiser's model gave, so its size is roughly a lower limit. A slab's gap and edges are those of the whole thin slab at its k-points, surface states and underside included, so they aren't the material's own. Where a molecule has no bound empty level, its LUMO is a state of its box. The dipole is the whole cell's, and is positive where its positive end is on top. Bader's charges are from VASP's smooth valence density, in basins that critic2 found, and in tests lay up to 0.23 e from those of our DFT code (about 6% of Si's, and 10% of H's). ", "in_order": [{"state": "the surface before the step", "is": "a minimum", "lengths_Å": {"Si81–O85": 1.59}, "bonded_neighbours_Å": {"Si81": "F111 1.57, F114 1.57, F112 1.57, O85 1.59", "O85": "Si81 1.59, Si61 1.62"}, "bader_charges_e": {"Si81": 3.28, "O85": -1.62}, "gap_eV": {"r²SCAN+rVV10": 6.63, "HSE06-D3(BJ)": 7.73}, "band_edges_from_the_vacuum_eV": {"r²SCAN+rVV10": {"highest_filled": -8.26, "lowest_empty": -1.62}, "HSE06-D3(BJ)": {"highest_filled": -9.2, "lowest_empty": -1.47}}, "dipole_e_Å": -0.17, "angles_deg": {"Si81–O85–Si61": 147}}, {"state": "the arriving gas", "is": "a molecule of Cl₂", "lengths_Å": {"Cl116–Cl117": 1.99}, "bonded_neighbours_Å": {"Cl116": "Cl117 1.99", "Cl117": "Cl116 1.99"}, "bader_charges_e": {"Cl116": 0.0, "Cl117": 0.0}, "homo_lumo_gap_eV": {"r²SCAN+rVV10": 3.5, "HSE06-D3(BJ)": 4.8}}, {"state": "the adsorbed complex", "is": "a minimum off the path, the lowest that was found with the gas whole, which may lie at another site", "energy_eV": -0.42, "lengths_Å": {"Cl116–Cl117": 2.01, "Cl117–O97": 2.62, "Cl116–H102": 2.39}, "bonded_neighbours_Å": {"O97": "H101 0.97, Si73 1.63", "H102": "O98 0.97", "Cl116": "Cl117 2.01", "Cl117": "Cl116 2.01"}, "bader_charges_e": {"O97": -1.47, "H102": 0.66, "Cl116": -0.07, "Cl117": 0.05, "sum over the atoms from the gas": -0.02}, "gap_eV": {"r²SCAN+rVV10": 3.64, "HSE06-D3(BJ)": 4.94}, "dipole_e_Å": -0.17}, {"state": "the path's start", "is": "a minimum", "energy_eV": -0.18, "lengths_Å": {"Si81–Cl116": 4.14, "O85–Cl117": 5.23, "Cl116–Cl117": 2.01, "Si81–O85": 1.6}}, {"state": "the saddle", "is": "a saddle", "energy_eV": 2.51, "lengths_Å": {"Si81–Cl116": 3.08, "O85–Cl117": 1.99, "Cl116–Cl117": 2.21, "Si81–O85": 2.81}, "angles_deg": {"Cl117–Cl116–Si81": 43, "O85–Si81–Cl116": 91, "Cl116–Cl117–O85": 177, "Si81–O85–Cl117": 49}, "bonded_neighbours_Å": {"Si81": "F114 1.55, F111 1.55, F112 1.55, Cl117 2.11", "O85": "Si61 1.64, Cl117 1.99", "Cl116": "Cl117 2.21", "Cl117": "O85 1.99, Si81 2.11, Cl116 2.21"}, "bader_charges_e": {"Si81": 3.21, "O85": -1.24, "Cl116": -0.22, "Cl117": -0.08}, "gap_eV": {"r²SCAN+rVV10": 3.19, "HSE06-D3(BJ)": 4.45}, "dipole_e_Å": 0.21}, {"state": "the path's end", "is": "a minimum", "energy_eV": 1.04, "lengths_Å": {"Si81–Cl116": 2.0, "O85–Cl117": 1.69, "Cl116–Cl117": 3.55, "Si81–O85": 4.47}, "bonded_neighbours_Å": {"Si81": "F111 1.56, F112 1.56, F114 1.57, Cl116 2.00", "O85": "Si61 1.67, Cl117 1.69", "Cl116": "Si81 2.00", "Cl117": "O85 1.69"}, "bader_charges_e": {"Si81": 3.21, "O85": -1.05, "Cl116": -0.73, "Cl117": 0.23}, "gap_eV": {"r²SCAN+rVV10": 4.06, "HSE06-D3(BJ)": 5.56}, "dipole_e_Å": 0.01}, {"state": "the surface after the step", "is": "a minimum", "lengths_Å": {"O85–Cl117": 1.69}, "bonded_neighbours_Å": {"O85": "Si61 1.67, Cl117 1.69", "Cl117": "O85 1.69"}, "bader_charges_e": {"O85": -1.05, "Cl117": 0.23}, "gap_eV": {"r²SCAN+rVV10": 4.08, "HSE06-D3(BJ)": 5.57}, "band_edges_from_the_vacuum_eV": {"r²SCAN+rVV10": {"highest_filled": -7.84, "lowest_empty": -3.76}, "HSE06-D3(BJ)": {"highest_filled": -8.67, "lowest_empty": -3.1}}, "dipole_e_Å": -0.03}, {"state": "the leaving gas", "is": "a molecule of SiClF₃", "lengths_Å": {"Si81–Cl116": 2.0}, "bonded_neighbours_Å": {"Si81": "F111 1.57, F112 1.57, F114 1.57, Cl116 2.00", "Cl116": "Si81 2.00"}, "bader_charges_e": {"Si81": 3.22, "Cl116": -0.74}, "homo_lumo_gap_eV": {"r²SCAN+rVV10": 8.68, "HSE06-D3(BJ)": 9.22}}]}, "structures": {"about": "Positions in Å of the reacting groups and the atoms that hold them, with the vacuum along +z. The minima and saddles are r²SCAN+rVV10's. The slab is periodic in its plane, so two bonded atoms may be printed a cell apart.", "the path's start": "Si61 7.46 14.13 11.84; Si81 6.39 12.82 14.37; O85 6.43 13.39 12.87; F111 5.40 11.61 14.45; F112 7.81 12.36 14.84; F114 5.87 13.94 15.34; Cl116 5.77 10.08 17.40; Cl117 7.04 9.30 16.06", "the saddle": "Si61 7.38 14.12 11.85; Si81 6.14 14.06 15.49; O85 6.21 13.40 12.75; F111 5.50 13.57 16.81; F112 7.42 14.90 15.73; F114 5.07 14.86 14.70; Cl116 7.46 11.37 16.21; Cl117 6.79 12.39 14.37", "the path's end": "Si61 7.44 14.14 11.82; Si81 3.57 14.38 16.14; O85 6.26 13.37 12.72; F111 2.42 15.19 16.83; F112 4.09 15.16 14.90; F114 2.99 12.99 15.67; Cl116 5.05 14.07 17.45; Cl117 6.61 13.23 14.37"}, "notes_on_the_results": {"doubts": ["At the saddle none of the step's own bonds is clearly forming or breaking: each is either well beyond a bond's length or little changed by the unstable mode, in which F112 moves most. So it's either a very loose saddle or that of another motion on the way, such as a group's turning. Values that rest on it are this path's, and a better path may lie lower."]}, "run_times": ["search for the lowest product with the learned potential PET-MAD and D3(BJ), 3 runs (113 to 117 atoms): 255 to 752 s each on 16 vCPUs (AMD EPYC, Intel Xeon).", "relaxations with the learned potential PET-MAD and D3(BJ) (115 atoms): 637 s on 8 vCPUs (AMD EPYC).", "search for the step's paths with the learned potential PET-MAD and D3(BJ), 2 runs (117 atoms): 5,224 to 8,084 s each on 16 vCPUs (AMD EPYC).", "starts for a second search with the learned potential PET-MAD and D3(BJ), 2 runs (117 atoms): 357 to 448 s each on 8 vCPUs (AMD EPYC).", "searches for saddles and their ends with a learned potential, and not DFT, 2 runs (117 atoms): 101 to 116 s each on one shared H100.", "single points on a second search's paths with the learned potential PET-MAD and D3(BJ), 2 runs (117 atoms): 278 to 294 s each on 4 vCPUs (AMD EPYC).", "first guesses at the step's saddles with the learned potential PET-MAD and D3(BJ) (117 atoms): 349 s on 16 vCPUs (AMD EPYC).", "relaxations with a learned potential, and not DFT (112 atoms): 21 s on one shared H100.", "checks of the proposed structures with the learned potential PET-MAD and D3(BJ) (117 atoms): 34 s on 8 vCPUs (AMD EPYC).", "single points of a molecule or a capped cluster in HSE06-D3(BJ), ωB97M-V, r²SCAN+rVV10, in a triple-zeta basis, in PySCF, 7 runs (2 to 11 atoms): 11 to 102 s each on 8 vCPUs (AMD EPYC, Intel Xeon).", "CCSD(T) of a molecule or a capped cluster in a triple-zeta basis, with MP2 in a quadruple-zeta one, in PySCF, 4 runs (2 to 9 atoms): 8 to 97 s each on 8 vCPUs (Intel Xeon).", "CCSD(T) of a molecule or a capped cluster in a triple-zeta basis, with MP2 in a quadruple-zeta one, in PySCF, 3 runs (11 atoms): 272 to 347 s each on 16 vCPUs (Intel Xeon)."]}